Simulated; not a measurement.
{"formula": "CaCN2", "space_group": "R-3m", "property": "point defect", "of": {"defect": "Ca vacancy"}, "method": {"name": "HSE06 supercell at one k-point, with the atoms held where r²SCAN left them after a search in PBEsol, and corrected for its size", "program": "VASP 6.6.1, with our DFT code for the band gap and the permittivities, and pydefect 0.10.1 for the correction", "known_error": "This sort of defect wasn't checked systematically, but donors' levels deeper than 0.1 eV were 0.3 eV from measured ones on average, and anion vacancies' 0.5 eV; it binds localised holes less deeply than our study in r²SCAN, by up to 2 eV in the widest gaps."}, "notes": ["Charges from +4 to −2 were calculated, in a supercell of 64 atoms whose images lie 9.8 Å apart. There, at one mean-value k-point, away from Γ, VASP relaxed 31 defect structures with PBEsol, and then, with r²SCAN, the best at each charge that the defect held. A relaxation stops, often at its first step in the second functional, once it is predicted to gain under 4 meV more in the first or 8 meV in the second, and that gain is counted. One that runs out of steps may have up to 50 meV left. The size correction (after Kumagai and Oba) uses a static permittivity of 6.1 to 10.3 by axis.", "At a charge of 0 or above, the vacancy's holes can bond the anions around it in many ways. So further starting structures brought those anions together, or moved one towards the empty site. The most promising new structures, if any, were also relaxed in r²SCAN, and count where it finds them clearly lower. A still lower one isn't ruled out.", "Only the nearest neighbours are listed, so longer bonds may be left out.", "The remaining notes are on the crystal's structure and ground state.", "The gap in r²SCAN is typically 20 to 30% too narrow, by our tests."], "caution": "Some of these results are doubtful; see the notes after them.", "values": {"host_band_gap_eV": 4.82, "stable_charges": [0, -2], "transition_levels": [{"charges": "0/-2", "above_valence_band_eV": 0.97, "below_conduction_band_eV": 3.85}]}, "structure": {"cell": {"a": 3.683, "c": 14.795}, "sites": [["Ca", "3a", 0, 0, 0], ["C", "3b", 0, 0, 0.5], ["N", "6c", 0, 0, 0.417]], "relaxed_in": "r²SCAN", "starting_structure": "a measured one from the Crystallography Open Database"}, "ground_state": {"method": "r²SCAN", "program": "our DFT code", "energy_above_hull_meV_per_atom": 0, "magnetic_order": "none"}, "notes_on_the_results": {"notes": ["VASP then ran HSE06 on three of the defect's structures and on the perfect cell, with the atoms held. Those are the states that were stable in r²SCAN or might become so, and the hybrid hasn't tested any other charge. The valence-band top is the perfect cell's highest level, moved by r²SCAN's step from its k-point to the true top, and the gap of 4.8 eV is HSE06's by our DFT code.", "As the Fermi level rises through the gap, the defect's charge goes from 0 to −2. (0/−2) lies 0.97 eV above the valence-band top and 3.85 eV below the conduction-band bottom. It takes more than one electron at once (negative U), and there the charge −1 lies 0.27 eV higher. No positive state was found to be stable in the gap.", "Counting from the valence-band top, the study from r²SCAN's energies, in the same gap, has (0/−1) unsettled at 0.32 eV; (−1/−2) at 1.46 eV. That study's energy at a charge of −1 isn't plain r²SCAN's, whose self-interaction tends to spread a carrier. The trapped hole's energy is taken from its orbital, as calculated in the same structure without that carrier.", "At a charge of −2, its 6 nearest N (at first 2.46 Å away) move about 0.4 Å outwards. At a charge of 0, one N atom nearby moves 1.7 Å towards the site, and then has 1 N at 1.11 Å, while one other N atom moves 1.6 Å towards the site.", "At a charge of 0, HSE06 leaves a force of 1.2 eV/Å, net of any in the perfect cell, on an atom, so that state might gain up to some tenths of an eV by relaxing. With self-interaction taken out, the study in r²SCAN traps a hole 1.46 eV from the valence-band top, at a charge of −1. Methods can differ by half an eV or more on such a carrier, even on one structure.", "HSE06 often makes so wide a gap too narrow, by a few tenths of an eV or, in the widest, by over 2 eV, so levels may lie further from one edge or both than is given, and one just inside the true gap may be missed."]}, "run_times": {"this_property": ["Our DFT code, r²SCAN single point (4 atoms, 196 k-points): 3 s on 4 vCPUs (AMD EPYC).", "Our DFT code, HSE06 single point with band energies (4 atoms, 108 k-points, bands at 3 k-points): 8 s on 16 vCPUs (AMD EPYC).", "Our DFT code, r²SCAN single point with band energies (4 atoms, 320 k-points, bands at 4 k-points): 5 s on 4 vCPUs (AMD EPYC).", "Our DFT code, r²SCAN DFPT Γ-point phonons, permittivity and Born charges with their ground state (4 atoms, 196 k-points, further k-points of its own for the field's response): 13 s on 4 vCPUs (AMD EPYC).", "pydefect, finite-size charge corrections, 41 runs: 2 to 6 s each on 4 vCPUs, summing to 1.7 min.", "Its runs, timed or not, include those on the perfect crystal, and the semilocal search for the defect's structures."]}}